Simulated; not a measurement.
{"formula": "TiVO3", "space_group": "R3c", "property": "electronic permittivity and Born charges", "method": {"name": "HSE06 perturbation theory, with the ions held, on the structure from r²SCAN+U (U = 1.4 eV on Ti and 1 eV on V), in its magnetic order", "program": "dft", "known_error": "In our tests of HSE06 on 15 magnetic insulators, beside four in which it gave no value or didn't finish, the electronic permittivity was typically 6% from the measured one, and no crystal's mean error was much over 10%, except in two compounds of Eu, whose values were 20 and 51% too high."}, "notes": ["The indices and the reflectance, at normal incidence, hold well below the gap and above the vibrations, and the polarisability is by Clausius and Mossotti's relation. A single permittivity is a mean over directions, and the single index and the reflectance follow from the mean electronic permittivity. The principal indices are listed lowest first, and the birefringence is their spread.", "Tensors have x along a and y in the plane of a and b, and a Born tensor is that of the atom at its site's listed position, with a row for each direction of the field.", "The structure's stability wasn't tested in HSE06.", "The remaining notes are on the crystal's structure and ground state.", "In our tests on oxides, the gap in r²SCAN with a U missed measured ones by 0.5 eV on average, and was about as often too wide as too narrow.", "r²SCAN+U can choose the wrong magnetic order, or give one to a crystal that really has none."], "caution": "Some of these results are doubtful; see the notes after them.", "structure": {"cell": {"a": 5.079, "c": 13.973}, "sites": [["Ti", "6a", 0, 0, 0], ["V", "6a", 0, 0, 0.2003], ["O", "18b", 0.0122, 0.3689, 0.2685]], "relaxed_in": "r²SCAN+U (U = 1.4 eV on Ti and 1 eV on V)", "starting_structure": "a calculated one from the Materials Project"}, "values": {"electronic_permittivity": 9.47, "refractive_index": 3.08, "principal_refractive_indices": [3.055, 3.055, 3.119], "birefringence": 0.063, "reflectance_below_the_gap": 0.259, "electronic_polarisability_Å3_per_formula_unit": 9.17, "electronic_permittivity_tensor": [[9.34, 0, 0], [0, 9.34, 0], [0, 0, 9.73]], "born_charges_e": [{"site": "Ti", "mean": 6.93, "tensor": [[6.95, -0.5, 0], [0.5, 6.95, 0], [0, 0, 6.9]]}, {"site": "V", "mean": 0.73, "tensor": [[0.9, -0.23, 0], [0.23, 0.9, 0], [0, 0, 0.41]]}, {"site": "O", "mean": -2.56, "tensor": [[-3.06, -0.5, 1.07], [-0.23, -2.17, -0.34], [1.42, -0.36, -2.44]]}]}, "ground_state": {"method": "r²SCAN+U", "program": "dft", "energy_above_hull_meV_per_atom": 16, "magnetic_order": "antiferromagnetic"}, "notes_on_the_results": {"notes": ["Where the gap without exact exchange is narrow or closed, as it is here, HSE06's electronic permittivity can be far off.", "The remaining notes are on the crystal's structure and ground state.", "The crystal lies 16 meV per atom above another structure of this formula, one from the Materials Project in space group R-3."]}, "run_times": {"this_property": ["HSE06 single point (10 atoms, 108 k-points, spin-polarised): 40 s on 16 vCPUs (AMD EPYC).", "HSE06 DFPT permittivity and Born charges with their ground state (10 atoms, 108 k-points, 144-point k-mesh for the field's response in a reduced basis, 864-point k-mesh for the sum of the electric susceptibility, 3×3×3 k-mesh for the exact exchange in that response, spin-polarised): 26 min on 32 vCPUs (AMD EPYC).", "Together these used 14 vCPU-hours."]}}